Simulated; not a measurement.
{"formula": "MnGa4O8", "space_group": "C2/m", "property": "refractive index and optical absorption", "method": {"name": "r²SCAN+U by independent particles, moved to HSE06's gap, without excitons, local fields, phonons or spin–orbit coupling", "program": "dft", "known_error": "We have no test on magnets, and in our tests on 54 other crystals with direct gaps over 1.2 eV, it missed the refractive index measured below the gap by 3% on average."}, "notes": ["In a magnet one shift for all transitions is crude, and those within an ion's own shell, which colour many such crystals, are missing.", "The onsets share the error of HSE06's gap. In our tests on 44 magnetic insulators of 3d metals, HSE06 missed the measured gap, mostly an edge of absorption, by 0.7 eV on average, and was usually too wide.", "Coordinates of k are in the reciprocal axes of the conventional cell.", "The remaining notes are on the crystal's structure and ground state.", "In our tests on oxides, the gap in r²SCAN with a U missed measured ones by 0.5 eV on average, and was about as often too wide as too narrow.", "r²SCAN+U can choose the wrong magnetic order, or give one to a crystal that really has none."], "caution": "The crystal's structure or ground state is in some doubt; see the notes after the results.", "values": {"refractive_index_at_long_wavelengths": 2.0, "electronic_permittivity": 4.01, "refractive_index_at_589_nm": 2.06, "refractive_index_at_589_nm_by_polarisation": {"at 6° from a": 1.98, "nearly perpendicular to the ab plane": 2.1, "along b": 2.11}, "birefringence_at_long_wavelengths": 0.111, "birefringence_at_589_nm": 0.131, "abbe_number": 21, "onset_of_direct_absorption_at_1_per_μm_eV": 3.53, "onset_above_band_gap_eV": 0.26, "onset_of_direct_absorption_at_10_per_μm_eV": 3.82, "direct_absorption_at_589_nm_per_μm": 0, "efficiency_of_an_ideal_solar_cell_0.5_μm_thick_by_direct_absorption_percent": 0.8}, "structure": {"cell": {"a": 12.173, "b": 3, "c": 9.39, "beta": 124.56}, "sites": [["Mn", "2a", 0, 0, 0], ["Ga", "4i", 0.2415, 0, 0.6395], ["Ga", "4i", 0.4647, 0, 0.2835], ["O", "4i", 0.1104, 0, 0.6968], ["O", "4i", 0.1601, 0, 0.2186], ["O", "4i", 0.3543, 0, 0.5368], ["O", "4i", 0.4398, 0, 0.07]], "relaxed_in": "r²SCAN+U (U = 1.7 eV on Mn)", "starting_structure": "a calculated one, made by putting other elements into a structure from the Materials Project or the Crystallography Open Database and relaxing it with the learned potential PET-OMat"}, "ground_state": {"method": "r²SCAN+U", "program": "dft", "energy_above_hull_meV_per_atom": 4, "magnetic_order": "ferromagnetic", "kind_of_order_is_decided_in_this_method": false}, "notes_on_the_results": {"notes": ["Every transition is moved up by 1.30 eV, which makes the least direct gap 3.50 eV, as in HSE06. The band gap in HSE06 is 3.27 eV, and without a phonon or the flip of a spin nothing is absorbed between the two.", "The transition across r²SCAN+U's least direct gap, at a point near k = (0.8, 0.31, −0.6), is forbidden or nearly so: its Kane energy 2|p|²/m is under 0.01 eV. The first transition at that point whose mean Kane energy is 1 eV or more lies 2.73 eV higher.", "Some polarisation reaches 1 per μm at 3.52 eV, and each has done so by 3.83 eV. But they don't all reach it at once until 4.04 eV.", "Up to 10 eV, the mean ε₂, smoothed, has peaks of 1.0 at 3.9 eV, 3.9 at 5.7 eV and 3.7 at 6.3 eV.", "The remaining notes are on the crystal's structure and ground state.", "The magnetic order is undecided, since the lowest states are too close to rank with confidence."]}, "run_times": {"this_property": ["HSE06 single point with band energies (13 atoms, 54 k-points, bands at 6 k-points, spin-polarised): 32 s on 16 vCPUs (AMD EPYC).", "r²SCAN+U single point with independent-particle optics, 2 runs (13 atoms, 320 k-points, spin-polarised): 32 s (1 k-point for the optics, 23 empty bands) and 5.8 min (39 empty bands) on 16 vCPUs (AMD EPYC).", "Together these used 1.8 vCPU-hours."]}}